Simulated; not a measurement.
{"formula": "SrMg2Hf2O7", "space_group": "I4/mmm", "property": "spin–orbit splittings at the band edges", "method": {"name": "r²SCAN with spin–orbit coupling", "program": "dft", "known_error": "In our tests on 11 semiconductors with no atom heavier than tellurium, r²SCAN's split-off energies were typically 5% under the measured ones (in Carrier and Wei, arXiv:cond-mat/0403409), while its gaps are usually too narrow, and its spin splittings have had only one test against measurement (Sakano et al., arXiv:1205.3005)."}, "notes": ["The bands, and so the gap, were made self-consistent with spin–orbit coupling, with no atom moved.", "The crystal has an inversion, which with time reversal keeps every level twofold, so no band's spins are split.", "Coordinates of k are in the reciprocal axes of the conventional cell.", "The remaining notes are on the crystal's structure and ground state.", "The gap in r²SCAN is typically 20 to 30% too narrow, by our tests."], "values": {"r²SCAN_gap_without_the_coupling_eV": 4.29, "r²SCAN_gap_with_the_coupling_eV": 4.26, "valence_top_at": "zone-boundary point k = (0.5, 0.5, 0)", "conduction_bottom_at": "Γ", "valence_spin_splitting_meV": 0, "valence_spin_splitting_coefficient_α_eV_Å": 0, "conduction_spin_splitting_meV": 0, "conduction_spin_splitting_coefficient_α_eV_Å": 0}, "structure": {"cell": {"a": 4.136, "c": 17.422}, "sites": [["Sr", "2a", 0, 0, 0], ["Mg", "4d", 0, 0.5, 0.25], ["Hf", "4e", 0, 0, 0.3838], ["O", "2b", 0, 0, 0.5], ["O", "4e", 0, 0, 0.263], ["O", "8g", 0, 0.5, 0.1196]], "relaxed_in": "r²SCAN", "starting_structure": "a calculated one from the Alexandria database"}, "ground_state": {"method": "r²SCAN", "program": "dft", "energy_above_hull_meV_per_atom": 74, "magnetic_order": "none"}, "notes_on_the_results": {"notes": ["Without the coupling, neither edge is a threefold level that lies clear of the other bands, so no split-off energy is given."]}, "run_times": {"this_property": ["r²SCAN+SOC single point with band energies (12 atoms, 64 k-points, with a search for the band edges over many further k-points): 14 s on 16 vCPUs (AMD EPYC)."]}}